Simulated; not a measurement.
{"material": "amorphous SiO₂/largely crystalline HfO₂ with an oxide layer of B, at 10.9×10¹⁴ cations/cm²", "family": "thinner and thicker dipole layers between amorphous silica and largely crystalline hafnia", "design": {"dopant": "B", "codopant": null, "share": 50, "cations": 12}, "added_cations_1e14_per_cm2": {"B": 10.88}, "method": "Learned potentials made this structure. NEP89 quenched the two films, and PET-MAD relaxed them, and then, with every mass set to 25 u, melted the middle of the stack at 5000 K, held it at 3200 K for 4.5 ps, cooled it to 1400 K in 9 ps and then to 100 K, and relaxed it. r²SCAN at 500 eV (PAW, Γ point, dipole correction) then relaxed it for up to 12 steps, towards 0.12 eV/Å. Atoms tagged 0 stayed where the potentials put them, and those tagged 2 moved as one body. The undoped stacks' and crystalline oxides' values were calculated beforehand in the DFT code, with the same PAW files. A threshold shift is the vacuum step of a blank, which is the same stack with a layer of HfO₂, less this stack's. The blank's layer has as many cations as this one. What HSE06 adds to the blank is taken from a blank with eight. No cell was tested for whether bonds still join the silica to the hafnia.", "check_against_measurements": "At this dose the method failed its check. With La, Al and Y, mean shifts from the blank were 0.37 V off, where predicting no shift gives 0.29, though the three came out in the measured order. From the stack with no layer, which wasn't the check's zero, they were 0.20 V off. The measured values were interpolated or scaled from other doses, and the other elements and quantities are unchecked at this one. No measured shift was compared for B.", "limits": "There is no silicon channel, gate metal or fixed charge, and the layer was put at the interface by hand. The potentials have no explicit long-range electrostatics. PET-MAD's energies favour large dipoles more than r²SCAN's do, so it probably exaggerates differences between layers. The slab's free faces can set its gap. The melt's height is fixed by an assumed volume for each oxide, which the added thickness mostly repeats.", "note": "This is one small glass. Its step scatters from glass to glass by 0.6 to 1.2 V, depending on the layer, so only the mean of many is a prediction. A state's shares are as the DFT code divides it among the atoms, and another division would give other shares.", "zero_of_the_shifts": "The blank only adds HfO₂ to HfO₂, which should shift nothing, yet its vacuum step lies 0.41 ± 0.05 V from that of the stack with no layer, for an unknown cause. So the zero of these shifts is unsure by about that much, and those from the blank were mostly more negative than the measured ones. This layer's mean shift is negative from the blank and positive from the stack with no layer, so the calculation doesn't show which way it moves a threshold.", "threshold_shift_of_all_cells_V": {"mean": -0.184, "standard_error": 0.105, "cells": 127, "mean_from_the_stack_with_no_layer": 0.22}, "r2SCAN": {"vacuum_step_hafnia_less_silica_eV": -1.242, "slab_gap_eV": 4.383, "highest_filled_state_shares": {"Si": 0.0, "O": 0.94, "Hf": 0.05, "B": 0.01}, "lowest_empty_state_shares": {"Si": 0.0, "O": 0.39, "Hf": 0.61, "B": 0.0}, "threshold_shift_V": -0.211, "largest_force_left_eV_per_angstrom": 0.078, "dopants": {"B": {"effective_coordination_number": 3.04, "oxygen_bond_angstrom": 1.377, "share_of_its_oxygens_on_Si": 0.38, "share_of_its_oxygens_on_Hf": 0.5}}, "Si_O_Si_bridges": 40, "oxygens_on_one_Si": 16, "O_O_bonds": 0}, "structure_from_the_learned_potentials": {"cell_angstrom": [10.5, 10.5, 30.0], "elements": "Si O O O O Si O Si O O O O O O O O Si O O O O Si Si O Si Si Si Si O O O O O O O O O Si O O O Si Si O O O Si O Si Si Si Si O O Si O O O O O O O Si Si O O Si Si O Si O O O O O O O Hf O O O O O O Hf Hf Hf Hf Hf Hf Hf O O Hf Hf Hf Hf Hf Hf Hf Hf Hf Hf O O O O O Hf O O O Hf O O Hf O O O O O O O O O O O O O Hf O O Hf O O O O O Hf O O O O O O O B B O O O O B O O B O O O B B B O O O B B B O O B O O B", "tags": "000001100110010111111111100010001000000110111110011101001001010011111110221112121112121112222121111112212212211121221112221222122211222211122112111111111111111111111111111111", "positions_angstrom": [[9.438, 1.567, 7.547], [3.667, 6.087, 7.706], [10.252, 8.343, 5.926], [7.912, 2.169, 7.699], [0.241, 3.894, 8.828], [3.326, 8.396, 14.755], [6.033, 1.585, 13.771], [0.986, 3.529, 7.454], [6.335, 0.138, 7.461], [6.803, 5.482, 11.587], [4.974, 10.286, 11.267], [3.45, 8.221, 9.229], [4.907, 9.695, 5.569], [4.838, 2.321, 11.779], [9.073, 8.654, 8.425], [8.337, 5.666, 17.138], [0.03, 6.762, 11.865], [7.176, 1.176, 11.447], [0.691, 5.552, 10.957], [6.975, 3.934, 18.913], [4.252, 9.272, 13.733], [6.294, 6.845, 10.884], [7.217, 0.711, 13.009], [1.02, 7.282, 13.013], [10.113, 4.925, 9.869], [6.342, 1.71, 7.816], [2.511, 9.424, 8.639], [1.383, 8.343, 6.13], [0.811, 1.225, 13.58], [2.467, 2.821, 7.577], [5.47, 8.047, 7.51], [5.261, 2.635, 7.0], [8.107, 3.801, 13.216], [9.355, 0.16, 6.766], [1.267, 4.969, 6.78], [10.402, 2.577, 6.691], [9.43, 6.233, 9.166], [3.481, 10.419, 5.981], [10.253, 1.352, 8.941], [1.795, 10.357, 9.738], [5.372, 6.431, 9.625], [2.72, 5.62, 6.46], [9.591, 6.683, 17.305], [8.97, 4.165, 10.753], [5.745, 1.73, 9.342], [5.412, 7.727, 11.904], [1.434, 4.945, 17.415], [7.583, 8.795, 6.181], [6.082, 9.27, 6.646], [5.666, 1.236, 10.854], [5.306, 9.218, 12.496], [9.023, 7.699, 9.695], [2.229, 6.995, 5.696], [10.255, 0.37, 11.347], [9.071, 9.065, 6.837], [2.196, 9.582, 5.411], [8.153, 3.244, 15.563], [1.453, 8.596, 7.736], [3.56, 4.339, 5.793], [7.538, 7.731, 10.332], [3.37, 10.364, 7.621], [10.113, 7.989, 10.866], [4.518, 7.212, 8.518], [3.714, 2.834, 6.48], [8.727, 0.846, 13.515], [9.177, 6.123, 12.509], [10.135, 0.267, 12.944], [8.239, 4.882, 12.02], [3.614, 8.559, 16.353], [0.742, 1.03, 10.224], [3.533, 6.879, 14.278], [3.457, 1.497, 5.55], [0.35, 9.82, 22.563], [3.854, 2.046, 22.771], [2.093, 9.249, 20.716], [7.841, 9.926, 16.501], [1.798, 8.894, 14.552], [7.353, 0.574, 24.151], [5.597, 3.443, 20.995], [7.349, 9.819, 22.564], [1.8, 3.52, 16.795], [5.613, 8.554, 20.806], [2.011, 3.574, 20.997], [5.601, 6.98, 24.582], [7.344, 4.985, 20.535], [3.852, 0.572, 24.15], [9.413, 2.097, 19.385], [5.686, 7.428, 19.059], [3.684, 4.71, 20.519], [2.101, 8.411, 23.047], [9.102, 3.164, 23.067], [9.1, 4.538, 24.536], [2.103, 1.724, 24.587], [7.516, 10.105, 20.383], [5.602, 8.41, 23.047], [0.553, 9.829, 19.467], [2.562, 2.163, 18.059], [6.825, 4.419, 16.907], [2.332, 3.059, 12.708], [5.643, 2.202, 19.416], [4.001, 9.883, 20.425], [7.351, 5.83, 24.161], [3.851, 5.831, 24.161], [7.525, 1.326, 19.2], [9.101, 6.979, 24.582], [5.6, 9.785, 24.514], [3.871, 3.484, 18.919], [2.099, 4.538, 24.536], [5.602, 3.162, 23.068], [4.022, 8.604, 18.676], [9.447, 0.4, 20.471], [5.378, 5.901, 20.308], [0.351, 5.83, 24.16], [9.27, 8.041, 16.476], [3.849, 4.57, 22.582], [0.352, 0.574, 24.15], [5.782, 2.512, 17.174], [1.904, 9.371, 17.929], [8.934, 8.436, 20.697], [0.35, 4.572, 22.58], [5.601, 4.538, 24.535], [7.352, 4.572, 22.581], [3.23, 4.74, 13.295], [0.352, 2.049, 22.772], [9.104, 9.783, 24.515], [2.1, 6.98, 24.58], [5.747, 0.605, 20.752], [3.852, 7.294, 22.765], [0.35, 7.293, 22.763], [9.102, 8.409, 23.047], [9.056, 3.448, 20.813], [0.685, 4.499, 18.799], [2.103, 3.162, 23.067], [9.102, 1.722, 24.589], [7.351, 7.293, 22.764], [7.353, 2.048, 22.773], [5.276, 5.894, 17.395], [3.705, 1.444, 16.621], [0.617, 5.183, 20.637], [5.604, 1.723, 24.589], [2.102, 9.785, 24.515], [2.299, 6.151, 20.556], [3.83, 1.0, 19.278], [3.847, 9.819, 22.562], [10.265, 9.244, 13.439], [3.648, 2.011, 13.743], [8.973, 9.271, 17.004], [9.256, 2.653, 16.196], [3.909, 5.003, 15.615], [5.639, 0.155, 16.971], [9.639, 9.83, 18.019], [6.591, 4.722, 14.88], [6.773, 9.999, 17.322], [0.854, 3.496, 13.955], [2.884, 5.766, 17.634], [3.103, 8.869, 17.612], [10.232, 2.021, 15.514], [9.917, 7.142, 18.873], [9.221, 2.732, 17.518], [7.591, 3.949, 14.461], [0.424, 2.303, 14.392], [5.045, 1.389, 16.801], [9.198, 6.017, 20.837], [0.432, 5.988, 16.679], [1.562, 2.238, 10.966], [4.848, 1.98, 13.155], [0.861, 8.468, 13.685], [8.923, 7.18, 19.977], [0.902, 1.305, 19.016], [6.782, 9.249, 18.531], [3.551, 5.514, 14.363], [7.566, 6.815, 19.476], [6.751, 9.662, 13.1], [4.007, 5.576, 16.855]]}, "structure_after_r2SCAN": {"cell_angstrom": [10.5, 10.5, 30.0], "elements": "Si O O O O Si O Si O O O O O O O O Si O O O O Si Si O Si Si Si Si O O O O O O O O O Si O O O Si Si O O O Si O Si Si Si Si O O Si O O O O O O O Si Si O O Si Si O Si O O O O O O O Hf O O O O O O Hf Hf Hf Hf Hf Hf Hf O O Hf Hf Hf Hf Hf Hf Hf Hf Hf Hf O O O O O Hf O O O Hf O O Hf O O O O O O O O O O O O O Hf O O Hf O O O O O Hf O O O O O O O B B O O O O B O O B O O O B B B O O O B B B O O B O O B", "tags": "000001100110010111111111100010001000000110111110011101001001010011111110221112121112121112222121111112212212211121221112221222122211222211122112111111111111111111111111111111", "positions_angstrom": [[9.438, 1.567, 7.547], [3.667, 6.087, 7.706], [10.252, 8.343, 5.926], [7.912, 2.169, 7.699], [0.241, 3.894, 8.828], [3.379, 8.39, 14.665], [6.085, 1.588, 13.739], [0.986, 3.529, 7.454], [6.335, 0.138, 7.461], [6.806, 5.464, 11.566], [5.01, 10.282, 11.231], [3.45, 8.221, 9.229], [4.907, 9.695, 5.569], [4.833, 2.31, 11.773], [9.073, 8.654, 8.425], [8.266, 5.603, 16.95], [0.018, 6.752, 11.868], [7.189, 1.202, 11.412], [0.69, 5.558, 10.95], [7.064, 3.825, 18.74], [4.309, 9.312, 13.696], [6.3, 6.829, 10.87], [7.265, 0.718, 12.966], [0.989, 7.282, 13.024], [10.12, 4.93, 9.862], [6.342, 1.71, 7.816], [2.511, 9.424, 8.639], [1.383, 8.343, 6.13], [0.886, 1.273, 13.469], [2.467, 2.821, 7.577], [5.47, 8.047, 7.51], [5.261, 2.635, 7.0], [8.128, 3.735, 13.143], [9.355, 0.16, 6.766], [1.267, 4.969, 6.78], [10.402, 2.577, 6.691], [9.43, 6.233, 9.166], [3.481, 10.419, 5.981], [10.253, 1.352, 8.941], [1.803, 10.346, 9.739], [5.371, 6.42, 9.617], [2.72, 5.62, 6.46], [9.626, 6.474, 17.12], [8.975, 4.156, 10.722], [5.732, 1.746, 9.33], [5.437, 7.725, 11.891], [1.457, 4.701, 17.233], [7.583, 8.795, 6.181], [6.082, 9.27, 6.646], [5.674, 1.242, 10.835], [5.354, 9.222, 12.461], [9.023, 7.697, 9.693], [2.229, 6.995, 5.696], [10.273, 0.384, 11.312], [9.071, 9.065, 6.837], [2.196, 9.582, 5.411], [8.115, 3.17, 15.482], [1.453, 8.596, 7.736], [3.56, 4.339, 5.793], [7.536, 7.721, 10.319], [3.37, 10.364, 7.621], [10.098, 7.985, 10.878], [4.518, 7.212, 8.518], [3.714, 2.834, 6.48], [8.771, 0.868, 13.466], [9.17, 6.092, 12.502], [10.186, 0.302, 12.908], [8.24, 4.858, 11.989], [3.666, 8.445, 16.263], [0.765, 1.036, 10.197], [3.571, 6.911, 14.085], [3.457, 1.497, 5.55], [0.496, 9.707, 22.385], [4.0, 1.933, 22.594], [2.239, 9.066, 20.616], [8.05, 9.792, 16.361], [1.856, 8.91, 14.494], [7.499, 0.46, 23.974], [5.734, 3.325, 20.82], [7.495, 9.706, 22.387], [1.921, 3.303, 16.621], [5.752, 8.435, 20.636], [2.143, 3.439, 20.825], [5.747, 6.867, 24.405], [7.455, 4.865, 20.374], [3.998, 0.459, 23.973], [9.551, 1.982, 19.221], [5.807, 7.306, 18.899], [3.788, 4.588, 20.338], [2.247, 8.298, 22.87], [9.248, 3.051, 22.89], [9.246, 4.425, 24.359], [2.248, 1.61, 24.409], [7.65, 9.99, 20.194], [5.748, 8.297, 22.87], [0.631, 9.678, 19.456], [2.664, 1.976, 17.93], [6.755, 4.331, 16.777], [2.462, 3.07, 12.584], [5.766, 2.068, 19.258], [4.123, 9.753, 20.274], [7.496, 5.717, 23.984], [3.997, 5.718, 23.984], [7.653, 1.2, 19.018], [9.246, 6.866, 24.405], [5.746, 9.672, 24.337], [3.969, 3.347, 18.749], [2.245, 4.425, 24.358], [5.748, 3.049, 22.89], [4.14, 8.48, 18.552], [9.536, 0.317, 20.376], [5.487, 5.786, 20.141], [0.497, 5.716, 23.983], [9.447, 7.882, 16.332], [3.995, 4.457, 22.404], [0.498, 0.46, 23.973], [5.821, 2.37, 17.028], [2.01, 9.288, 17.884], [9.178, 8.322, 20.467], [0.496, 4.458, 22.403], [5.747, 4.425, 24.358], [7.498, 4.459, 22.404], [3.338, 4.775, 13.084], [0.498, 1.936, 22.594], [9.25, 9.67, 24.338], [2.246, 6.866, 24.403], [5.89, 0.474, 20.58], [3.997, 7.181, 22.588], [0.496, 7.18, 22.586], [9.248, 8.296, 22.87], [9.19, 3.343, 20.635], [0.76, 4.227, 18.64], [2.249, 3.049, 22.89], [9.248, 1.609, 24.412], [7.497, 7.18, 22.587], [7.499, 1.935, 22.595], [5.234, 5.814, 17.266], [3.795, 1.19, 16.519], [0.705, 5.024, 20.443], [5.75, 1.61, 24.412], [2.248, 9.672, 24.338], [2.376, 5.998, 20.337], [3.944, 0.88, 19.168], [3.992, 9.706, 22.385], [10.31, 9.291, 13.429], [3.706, 2.075, 13.776], [9.144, 9.098, 16.893], [9.268, 2.629, 16.055], [3.892, 5.03, 15.429], [5.826, 0.018, 16.728], [9.766, 9.612, 17.963], [6.511, 4.582, 14.742], [6.943, 9.866, 17.133], [0.972, 3.562, 13.796], [2.837, 5.622, 17.472], [3.185, 8.764, 17.528], [10.258, 2.121, 15.316], [10.018, 6.846, 18.69], [9.302, 2.623, 17.375], [7.555, 3.849, 14.365], [0.505, 2.385, 14.238], [5.142, 1.211, 16.646], [9.308, 5.9, 20.726], [0.375, 5.642, 16.476], [1.614, 2.248, 10.876], [4.888, 1.998, 13.166], [0.887, 8.49, 13.662], [9.065, 7.022, 19.814], [0.999, 1.152, 18.923], [6.907, 9.121, 18.34], [3.598, 5.548, 14.171], [7.682, 6.721, 19.363], [6.808, 9.667, 13.04], [3.968, 5.524, 16.697]]}, "run_times": ["melt and quench of 2 cells with the learned potential PET-MAD, 64 runs (174 atoms): 2,327 to 4,877 s each on 4 vCPUs (AMD EPYC, Intel Xeon).", "r²SCAN relaxation, 128 runs (174 atoms): 106 to 581 s each on 16 vCPUs (AMD EPYC, Intel Xeon).", "HSE06 single point, 4 runs (174 atoms): 406 to 969 s each on 16 vCPUs (AMD EPYC, Intel Xeon)."]}